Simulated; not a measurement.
{"formula": "Pd8Sb2As", "space_group": "C2/m", "property": "optical response and colour of a metal", "method": {"name": "r²SCAN", "program": "dft", "known_error": "In our tests on 21 metals, its reflectance near 633 nm missed the measured one by 4 percentage points in the median, but by 19 to 28 in copper, TiN and AuAl₂, and in an earlier test by 38 in VN."}, "notes": ["The spectrum is that of independent particles, without local fields or spin–orbit coupling. The free electrons' damping isn't calculated, but taken as 0.1 eV. The transitions between bands are smeared by 0.1 eV, and their lifetimes, which would smooth peaks and dips, are left out.", "A reflectance is a flat surface's at normal incidence, and the colour is that of its mirror reflection in daylight. They and ε are means over polarisations. The film is free-standing and has that mean ε, and the sunlight is AM1.5G. The sphere is far smaller than the wavelength, and a value for a range is a mean over photon energy.", "The lowest plasmon is taken as the first energy at which ε₁ rises through zero with an ε₂ under 2, or under 5 if that zero is sharp."], "structure": {"cell": {"a": 14.514, "b": 4.32, "c": 6.224, "beta": 111.7}, "sites": [["Pd", "4i", 0.0928, 0, 0.4264], ["Pd", "4i", 0.1608, 0, 0.9383], ["Pd", "4i", 0.3075, 0, 0.7303], ["Pd", "4i", 0.4777, 0, 0.2025], ["Sb", "4i", 0.323, 0, 0.3231], ["As", "2a", 0, 0, 0]], "relaxed_in": "r²SCAN", "starting_structure": "a calculated one from the Alexandria database"}, "values": {"unscreened_plasma_energy_of_free_electrons_eV": 4.22, "least_unscreened_plasma_energy_over_polarisations_eV": 3.07, "polarisation_of_plasmon_and_onset": "in the direction in which the crystal conducts best", "lowest_plasmon_eV": null, "interband_onset_eV": null, "reflectance_percent": {"450 nm": 45, "550 nm": 51, "633 nm": 56, "650 nm": 57}, "permittivity_at_633_nm": {"ε1": -3.8, "ε2": 16}, "interband_ε2": {"0.5 eV": 64, "0.75 eV": 51, "1 eV": 34, "1.25 eV": 28, "1.5 eV": 22, "2 eV": 15, "3 eV": 10, "5 eV": 6.9}, "plasmonic_quality_−ε1/ε2_at_633_nm": 0.24, "colour_CIELAB": {"L*": 77, "a*": 1, "b*": 6, "C*": 6}, "sunlight_absorbed_by_an_opaque_piece_percent": 41, "daylight_through_a_10_nm_film_percent": 31, "width_of_hyperbolic_range_eV": 0.0, "absorption_of_a_small_sphere_in_water_um2_per_um3": {"400 to 700 nm": 20, "700 to 1350 nm": 5.3}, "mean_interband_ε2_from_800_to_2500_nm": 38}, "ground_state": {"method": "r²SCAN", "program": "dft", "energy_above_hull_meV_per_atom": 26, "magnetic_order": "none"}, "notes_on_the_results": {"notes": ["The free electrons' plasma energy is 4.22 eV (4.7 along b, 4.7 along c and 3.1 perpendicular to the bc plane). The plasmon is given for light polarised in the direction in which the crystal conducts best. That polarisation's ε₁ first rises through zero at 2.93 eV, but with an ε₂ of 9.5 that is too damped to count as a plasmon. That polarisation has no plasmon up to 24 eV.", "For light polarised in the direction in which the crystal conducts best, the ε₂ of the transitions between bands is already over 1 at 0.3 eV, the lowest energy that is looked at, so no onset is given.", "At 633 nm, depending on the polarisation, the reflectance runs from 55 to 58%, a contrast of 3 points.", "The absorption of a small sphere of it in water has no strong, clear peak between 0.5 and 5 eV, but rises to 63 μm² per μm³ by 5 eV. The sphere's plasmon needs ε₁ near −3.5 and a small ε₂.", "From 3.63 eV to 5.36 eV, ε₁ is negative for one polarisation and positive for another, and that is the widest of several such stretches. But to count as hyperbolic it has to be larger in size than ε₂ in both, and no such range is 0.05 eV wide. Within that stretch it comes nearest at 3.96 eV, where ε is −1.1 + 8.5i at 34° from a and 0.68 + 8.9i along b."]}, "run_times": {"this_property": ["r²SCAN single point with independent-particle optics (11 atoms, 360 k-points, 180-point k-mesh for the optics, 191 bands, k·p interpolation between the k-points): 95 s on 16 vCPUs (AMD EPYC)."]}}